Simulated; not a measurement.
{"formula": "Sc6TeO12", "space_group": "R-3", "property": "point defect", "of": {"defect": "Sb on Te's site"}, "method": {"name": "DD-RSH-CAM supercell at one k-point, with the atoms held where r²SCAN left them after a search in PBEsol, and corrected for its size", "program": "VASP 6.6.1, with our DFT code for the band gap and the permittivities, and pydefect 0.10.1 for the correction", "known_error": "Four deep acceptors' levels were 0.4 to 1.2 eV deeper than measured."}, "notes": ["Charges from +1 to −1 were calculated, in a supercell of 114 atoms whose images lie 11.1 Å apart. There, at one mean-value k-point, away from Γ, VASP relaxed ten defect structures with PBEsol, and then, with r²SCAN, the best at each charge that the defect held. A relaxation stops, often at its first step in the second functional, once it is predicted to gain under 4 meV more in the first or 8 meV in the second, and that gain is counted. One that runs out of steps may have up to 50 meV left. The size correction (after Kumagai and Oba) uses a static permittivity of 17.1 to 18.2 by axis.", "VASP then ran DD-RSH-CAM on four of the defect's structures and on the perfect cell, with the atoms held. Those are the states that were stable in r²SCAN or might become so, and the hybrid hasn't tested any other charge. The valence-band top is the perfect cell's highest level, moved by r²SCAN's step from its k-point to the true top, and the gap of 6.7 eV is DD-RSH-CAM's by our DFT code. These values leave out spin–orbit coupling, which hardly changes the ground state's gap. DD-RSH-CAM's share of exact exchange falls from 100% at short range to 23% at long range, which is the inverse of the crystal's electronic permittivity, and is half way between at 0.3 Å.", "This Sb has no valence electron left to give once the defect's charge is −1, so at +1 the further holes are on the host's atoms. Only the nearest neighbours are listed, so longer bonds may be left out.", "In our tests on nine oxides of Zn, Cd or main-group metals, DD-RSH-CAM's gap was always wider than the measured one, by 0.7 eV on average. So this gap may be too wide, and levels may lie nearer one edge or both than is given.", "The remaining notes are on the crystal's structure and ground state.", "The gap in r²SCAN is typically 20 to 30% too narrow, by our tests."], "caution": "Some of these results are doubtful; see the notes after them.", "structure": {"cell": {"a": 9.253, "c": 8.734}, "sites": [["Sc", "18f", 0.0342, 0.2491, 0.64], ["Te", "3a", 0, 0, 0], ["O", "18f", 0.0252, 0.2182, 0.3959], ["O", "18f", 0.0286, 0.1881, 0.8821]], "relaxed_in": "r²SCAN", "starting_structure": "a calculated one from the Materials Cloud three-dimensional crystals database, as copied in the data set Massive Atomic Diversity"}, "values": {"host_band_gap_eV": 6.68, "stable_charges": null, "transition_levels": [{"charges": "+1/0", "above_valence_band_eV": null, "below_conduction_band_eV": null}, {"charges": "0/-1", "above_valence_band_eV": null, "below_conduction_band_eV": null}]}, "ground_state": {"method": "r²SCAN", "program": "our DFT code", "energy_above_hull_meV_per_atom": 0, "magnetic_order": "none"}, "notes_on_the_results": {"notes": ["The study in r²SCAN has these doubts. A hole traps itself beside it by 0.82 eV, and in the perfect crystal by 0.67 eV, so the defect hardly binds it, and the energy and levels at a charge of 0 aren't counted. The hybrid ran only on its structures, so a level beside a charge of 0 isn't settled here either.", "As the Fermi level rises through the gap, the defect's charge seems to go from +1 to 0, then −1. (+1/0) isn't settled, and came out 1.10 eV above the valence-band top and 5.58 eV below the conduction-band bottom. (0/−1) isn't settled, and came out 1.63 eV above the valence-band top and 5.05 eV below the conduction-band bottom.", "Counting from the valence-band top, the study from r²SCAN's energies, in HSE06's gap of 5.4 eV, has (0/−1) at 0.82 eV. That puts (0/−1) 4.59 eV below HSE06's conduction-band bottom. That study's energy at a charge of 0 isn't plain r²SCAN's, whose self-interaction tends to spread a carrier. The trapped hole's energy is taken from its orbital, as calculated in the same structure without that carrier. Not all of that study's levels are settled.", "At a charge of −1, it has 6 O at 1.98 Å, where Te had 6 O at 1.92 Å. At a charge of 0, with one unpaired electron and 77% of the atoms' spin on one O, it has 6 O at 1.94 to 2.04 Å, where Te had 6 O at 1.92 Å. At a charge of +1, it has 6 O at 1.90 to 2.10 Å, where Te had 6 O at 1.92 Å, and lies 0.3 Å off the site, and one O atom has moved 1.1 Å off its site, and two O have formed a bond of 1.55 Å.", "At a charge of 0, DD-RSH-CAM leaves a force of 1.3 eV/Å, net of any in the perfect cell, on an atom, so that state might gain up to some tenths of an eV by relaxing. With self-interaction taken out, the study in r²SCAN traps a hole 0.82 eV from the valence-band top, at a charge of 0. Methods can differ by half an eV or more on such a carrier, even on one structure.", "No starting structure put a second hole into the first one's distortion, so a state with two may lie lower than any here, which would deepen its level or add one."]}, "run_times": {"this_property": ["Our DFT code, r²SCAN DFPT permittivity and Born charges with their ground state (19 atoms, 54 k-points, further k-points of its own for the field's response): 12 s on 16 vCPUs (AMD EPYC).", "Our DFT code, RPA@r²SCAN dielectric matrix at one q-point with its ground state (19 atoms, 4 k-points, 901 empty bands, 150 eV screening cutoff): 17 s on 16 vCPUs (AMD EPYC).", "Our DFT code, DD-RSH-CAM single point (19 atoms, 3×3×3 k-mesh): 29 s on 16 vCPUs (AMD EPYC).", "Our DFT code, DD-RSH-CAM's screened stand-in single point with band energies (19 atoms, 3×3×3 k-mesh, bands at 5 k-points): 1.8 min on 16 vCPUs (Intel Xeon).", "Our DFT code, HSE06 single point with band energies (19 atoms, 3×3×3 k-mesh, bands at 5 k-points): 76 s on 16 vCPUs (AMD EPYC).", "Our DFT code, r²SCAN single point with band energies (19 atoms, 100 k-points, bands at 4 k-points): 11 s on 4 vCPUs (AMD EPYC).", "Our DFT code, r²SCAN DFPT Γ-point phonons, permittivity and Born charges with their ground state (19 atoms, 54 k-points, further k-points of its own for the field's response): 33 s on 16 vCPUs (AMD EPYC).", "pydefect, finite-size charge corrections, 15 runs: 2 to 4 s each on 4 vCPUs, summing to 43 s.", "Its runs, timed or not, include those on the perfect crystal, and the semilocal search for the defect's structures."]}}